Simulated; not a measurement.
{"formula": "Y2Cu3ZnAl4", "space_group": "P-4m2", "property": "orbital make-up of the electronic states", "method": {"name": "r²SCAN, with Löwdin's projections of the states", "program": "our DFT code", "known_error": "In our tests on 61 crystals, our DFT code and VASP agreed within 0.05 eV on a centre and 1 point on a share nine times in ten, but another choice of orbitals often changes a share by 10 to 60% of itself, and typically moves a centre by 0.1 eV, or by 0.3 for an early metal's d and 0.7 for a metal's p."}, "notes": ["Our DFT code projects the states on free atoms' orbitals, made orthogonal by Löwdin's method, and our own script averages over energy, so counts and shares are approximate.", "A shell's centre is the mean energy of the middle 80% of its filled states, over all its element's atoms, and its marks are the means around their 10% and 90% points. Its count includes its share of the bonds, so a formally empty shell has one too.", "In our tests against measurement (in arXiv:1505.05245 and arXiv:2007.11150), r²SCAN put the d states of Zn and Cd 1.6 to 3.2 eV too high.", "Energies are from the Fermi level, and states are counted down to −12 eV, or −17 for Y 4d, Zn 3d and Al 3p. A shell may have gaps between its marks, so its centre is a mean and needn't be a level. Weight in a distant band can pull a mark far out, and the centre too.", "Densities of states are of both spins, and are converged to about 5%, except beside narrow peaks and in dips. Those at the Fermi level are averaged over about 0.1 eV, so beside a steep edge they take in its tail.", "The rest of the states lies in shells that aren't named, such as most elements' outer s, or in no orbital, as between the atoms. Most metals' empty p shells aren't projected on, so their neighbours' counts and shares take in part of that weight.", "The d shell of Y is wide enough to take in part of the neighbours' states, so its weight in the filled states and at the Fermi level can be too high."], "values": {"filled_shells": {"Y 4d": {"electrons_per_atom": 2.2, "centre_eV": -2.07, "lower_mark_eV": -5.8, "upper_mark_eV": -0.3}, "Cu 3d": {"electrons_per_atom": 9.7, "centre_eV": -3.57, "lower_mark_eV": -4.2, "upper_mark_eV": -2.7}, "Zn 3d": {"electrons_per_atom": 9.9, "centre_eV": -7.61, "lower_mark_eV": -7.8, "upper_mark_eV": -7.3}, "Al 3p": {"electrons_per_atom": 2.6, "centre_eV": -2.76, "lower_mark_eV": -6.6, "upper_mark_eV": -0.5}}, "states_at_the_fermi_level_per_eV_per_atom": 0.43, "mean_states_per_eV_per_atom_in_ranges_from_the_fermi_level": {"−1.5 to 0 eV": 0.52, "−0.3 to 0 eV": 0.43, "0 to 0.3 eV": 0.39, "0 to 1.5 eV": 0.28}, "shares_at_the_fermi_level_percent": {"Y 4d": 42, "Al 3p": 36, "Cu 3d": 7, "the rest": 14}, "states_at_the_fermi_level_per_eV_per_atom_of_its_element": {"Y 4d": 0.9, "Cu 3d": 0.11, "Zn 3d": 0.015, "Al 3p": 0.38}}, "structure": {"cell": {"a": 4.124, "c": 10.203}, "sites": [["Y", "2g", 0, 0.5, 0.2506], ["Cu", "1a", 0, 0, 0], ["Cu", "2g", 0, 0.5, 0.6313], ["Zn", "1b", 0.5, 0.5, 0], ["Al", "1c", 0.5, 0.5, 0.5], ["Al", "1d", 0, 0, 0.5], ["Al", "2g", 0, 0.5, 0.8634]], "relaxed_in": "r²SCAN", "starting_structure": "a calculated one from the Alexandria database"}, "ground_state": {"method": "r²SCAN", "program": "our DFT code", "energy_above_hull_meV_per_atom": 33, "magnetic_order": "none"}, "notes_on_the_results": {"notes": ["Within 1.5 eV of the Fermi level the density of states, per eV and atom and averaged over about 0.1 eV, is highest (0.65) at −0.85 eV. Within 1.5 eV of the Fermi level it is lowest (0.17) at +1.35 eV."]}, "run_times": {"this_property": ["Our DFT code, r²SCAN single point with density of states (10 atoms, 324 k-points, 1,792-point k-mesh for the density of states): 27 s on 16 vCPUs (AMD EPYC)."]}}